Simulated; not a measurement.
{"formula": "CaGe2O5", "space_group": "P-1", "property": "band gap", "method": {"name": "HSE06, without phonons or spin–orbit coupling, but for the values that name the coupling", "program": "dft"}, "notes": ["HSE06's band edges were sought on its k-mesh, at points where the ground state's bands lie at or near their edges, and where its own levels pointed to a narrower gap. So a place that symmetry doesn't fix is usually taken from those bands, and is only rough.", "Coordinates of k are in the reciprocal axes of the conventional cell."], "structure": {"cell": {"a": 5.423, "b": 5.535, "c": 6.882, "alpha": 105.18, "beta": 101.94, "gamma": 106.74}, "sites": [["Ca", "2i", 0.3388, 0.6808, 0.2307], ["Ge", "1a", 0, 0, 0], ["Ge", "1b", 0, 0, 0.5], ["Ge", "2i", 0.3113, 0.6807, 0.742], ["O", "2i", 0.068, 0.9298, 0.2459], ["O", "2i", 0.0786, 0.685, 0.8848], ["O", "2i", 0.2597, 0.3571, 0.5811], ["O", "2i", 0.3, 0.8868, 0.5889], ["O", "2i", 0.3778, 0.2345, 0.0655]], "relaxed_in": "r²SCAN", "starting_structure": "a measured one from the Crystallography Open Database"}, "values": {"band_gap_eV": 4.63, "gap_type": "indirect", "valence_top_at": "near k = (0.15, 0.16, −0.19)", "conduction_bottom_at": "Γ", "least_direct_gap_eV": 4.66, "least_direct_gap_at": "Γ", "band_gap_with_spin_orbit_eV": 4.63}, "ground_state": {"method": "r²SCAN", "program": "dft", "energy_above_hull_meV_per_atom": 0, "band_gap_eV": 3.47, "magnetic_order": "none"}, "notes_on_the_results": {"notes": ["Spin–orbit coupling doesn't change the gap in r²SCAN on this structure, and so is taken not to change HSE06's."], "on_the_method": {"known_error": "In our tests on crystals other than halides to which it gave 4 to 6 eV, HSE06 missed 14 measured band gaps by 0.4 eV on average, nearly always too narrow, and 28 edges of absorption by as much, either way."}}, "run_times": {"this_property": ["HSE06 single point with band energies (16 atoms, 36 k-points, bands at 1 k-point): 53 s on 16 vCPUs (AMD EPYC).", "r²SCAN+SOC single point with band energies (16 atoms, 60 k-points, with a search for the band edges): 6.3 min on 16 vCPUs (Intel Xeon).", "Together these used 1.9 vCPU-hours.", "Of these, the runs added for a study of the band edges with spin–orbit coupling used 1.7 vCPU-hours."]}}